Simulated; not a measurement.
{"formula": "BaCrO4", "space_group": "Pnma", "property": "a first look at the mean thermal expansion and, from orthorhombic up, each axis's", "method": {"name": "quasi-harmonic phonons in a learned potential, starting from the crystal as relaxed in r²SCAN", "program": "the learned potential PET-OMat", "settings": {"potential": "PET-OMat"}, "in_general": "The potential, not DFT, relaxes the crystal, whose phonons are calculated with it pulled and pushed. Grüneisen's relation gives the expansion, at the volume of 0 K. A potential's phonons can change erratically with strain. Which axis expands most is often wrong. The potential gives the forces and stresses. Our own scripts relax the crystal and take its compliance and force constants by finite differences, phonopy interpolates those, and the scripts sum over the modes."}, "caution": "Some of these results are doubtful; see the notes after them.", "structure": {"cell": {"a": 9.102, "b": 5.534, "c": 7.337}, "sites": [["Ba", "4c", 0.1836, 0.25, 0.1556], ["Cr", "4c", 0.058, 0.25, 0.6939], ["O", "4c", 0.1822, 0.25, 0.5334], ["O", "4c", 0.3907, 0.25, 0.8856], ["O", "8d", 0.0816, 0.0091, 0.8222]], "relaxed_in": "r²SCAN", "starting_structure": "a calculated one from the Materials Project"}, "values": {"mean_linear_thermal_expansion_at_300_K_by_a_learned_potential_in_10⁻⁶/K": null, "mean_linear_thermal_expansion_from_300_to_1000_K_by_a_learned_potential_in_10⁻⁶/K": null, "mean_Grüneisen_parameter_at_300_K_by_a_learned_potential": null, "thermal_pressure_coefficient_at_300_K_by_a_learned_potential_in_MPa/K": null, "Reuss_bulk_modulus_at_300_K_by_a_learned_potential_in_GPa": null, "heat_capacity_at_constant_pressure_at_300_K_by_a_learned_potential_in_J/(K·mol_of_atoms)": null, "thermal_expansion_along_a_at_300_K_by_a_learned_potential_in_10⁻⁶/K": null, "thermal_expansion_along_b_at_300_K_by_a_learned_potential_in_10⁻⁶/K": null, "thermal_expansion_along_c_at_300_K_by_a_learned_potential_in_10⁻⁶/K": null}, "notes_on_the_results": {"notes": ["Thermal expansion, quasi-harmonic to first order, in the learned potential PET-OMat, which learned PBE: not settled, since on a structure that the potential relaxed and DFT didn't, the crystal's phonons, averaged over its pulls and pushes, have an imaginary mode of 46i cm⁻¹ at q = (0.06, 0.04, 0.05), which has 66% of its kinetic energy on O. It may be unstable, or turn so under a slight strain, but a potential can also invent such a mode. Here q is in the reciprocal axes of the conventional cell."]}, "run_times": {"this_calculation": ["The learned potential PET-OMat, relaxation (24 atoms): 16 s on 4 vCPUs (AMD EPYC).", "The learned potential PET-OMat, relaxation, and quasi-harmonic phonons in supercells (24-atom unit cell): 6.9 min on 4 vCPUs (AMD EPYC).", "Together these used 29 vCPU-minutes."]}}